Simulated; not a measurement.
{"formula": "RhAu2Zn3", "space_group": "P4/mmm", "property": "surface energy and work function", "of": {"face": "(1 0 0)", "termination": "half a plane of Zn, with RhAu2 at 1.51 Å beneath it as cut"}, "method": {"name": "r²SCAN on a slab", "program": "dft", "known_error": "In our r²SCAN tests, work functions were 0.2 eV too low on average and up to 0.7 (37 faces of 16 crystals), and five elements' mean surface energies within 21% of measurement; compounds' are untested."}, "notes": ["The surface stress is rough: in our test on one face of a metal, it went from 0.8 to 1.9 N/m with the mesh and the thickness.", "The cut leaves half of one plane on each side, and a face that ends in a whole plane can have very different values.", "The cut breaks 27.1 Au–Zn (2.74 to 2.75 Å), 13.6 Rh–Zn (2.58 Å), 13.6 Zn–Zn (2.89 to 3.02 Å), 6.8 Au–Au (3.02 Å) and 3.4 Rh–Rh (3.02 Å) bonds per nm², for the two new faces together.", "The slab is bare and stoichiometric. A learned potential (PET-OMat) chose its cut and starting positions, from which r²SCAN relaxed it. A reconstruction may have been missed, and no other thickness was tried.", "The values leave out spin–orbit coupling."], "caution": "Some of these results are doubtful; see the notes after them.", "values": {"surface_energy_J_per_m2": 1.37, "work_function_eV": 4.41, "tensile_surface_stress_averaged_over_directions_N_per_m": 2.8, "outer_atoms_move_out_from_slab_middle_A": {"Zn": {"least": -0.54, "greatest": -0.05}}}, "structure": {"cell": {"a": 3.019, "c": 9.761}, "sites": [["Rh", "1a", 0, 0, 0], ["Au", "2g", 0, 0, 0.323], ["Zn", "1d", 0.5, 0.5, 0.5], ["Zn", "2h", 0.5, 0.5, 0.1478]], "relaxed_in": "r²SCAN", "starting_structure": "a calculated one from the Alexandria database", "slab": {"atoms": 60, "thickness_A": 15.1, "surface_cell": {"a": 3.02, "b": 19.52, "gamma": 90.0}}}, "ground_state": {"method": "r²SCAN", "program": "dft", "energy_above_hull_meV_per_atom": 27, "magnetic_order": "none"}, "notes_on_the_results": {"notes": ["Relaxing moves Au atoms by up to 1.4 Å, so the values are of a face that has rearranged, and may no longer end as it was cut.", "Another cut of this face gives 1.46 J/m², as the mean of its two sides."]}, "run_times": {"this_property": ["The learned potential PET-OMat, first guess at the structure, which DFT may not use (6 atoms): 10 s on 4 vCPUs (AMD EPYC).", "The learned potential PET-OMat, screening and relaxations of candidate slabs, 3 runs (at most 112 atoms): from 48 s (1 face) to 3.2 min (14 faces) on 16 vCPUs (Intel Xeon), summing to 5.2 min.", "r²SCAN relaxation in a fixed cell, 5 runs (cell with vacuum): from 16 s (12 atoms, 144 k-points, 3 steps) to 2.8 min (30 atoms, 48 k-points, 10 steps) on 16 vCPUs (Intel Xeon), summing to 6.8 min.", "r²SCAN single point, 4 runs: from 18 s (6 atoms, 2,268 k-points) to 66 s (6 atoms, 2,484 k-points) on 4 vCPUs (Intel Xeon), summing to 3.3 min.", "r²SCAN single point, 6 runs: from 18 s (12 atoms, 1,134 k-points) to 2.1 min (60 atoms, 54 k-points, cell with vacuum) on 16 vCPUs (Intel Xeon), summing to 6.2 min.", "Together these used 5.1 vCPU-hours.", "These runs were for 5 cuts of its faces together."]}}